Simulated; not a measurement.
{"material": "amorphous SiO₂/largely crystalline HfO₂ with an oxide layer of B", "family": "dipole layers between amorphous silica and largely crystalline hafnia", "design": {"dopant": "B", "codopant": null, "share": 50}, "added_cations_1e14_per_cm2": {"B": 7.26}, "method": "Learned potentials made this structure. NEP89 quenched the two films, and PET-MAD relaxed them, and then, with every mass set to 25 u, melted the middle of the stack at 5000 K, held it at 3200 K for 4.5 ps, cooled it to 1400 K in 9 ps and then to 100 K, and relaxed it. r²SCAN at 500 eV (PAW, Γ point, dipole correction) then relaxed it for up to 12 steps, towards 0.12 eV/Å. Atoms tagged 0 stayed where the potentials put them, and those tagged 2 moved as one body. A threshold shift is the vacuum step of a blank, which is the same stack with a layer of HfO₂, less this stack's.", "check_against_measurements": "This method missed its check: for six elements, differences between mean shifts were 0.32 V off, where 0.25 was allowed and predicting no change gives 0.44. That supports a large change's direction, and not its size. The other quantities are unchecked. No measured shift was compared for B.", "limits": "There is no silicon channel, gate metal or fixed charge, and the layer was put at the interface by hand. The potentials have no explicit long-range electrostatics. PET-MAD's energies favour large dipoles more than r²SCAN's do, so it probably exaggerates differences between layers. The slab's free faces can set its gap.", "note": "This is one small glass. Its step scatters by about 0.8 V from glass to glass, so only the mean of many is a prediction. A state's shares are as the DFT code divides it among the atoms, and another division would give other shares.", "caution": "Some of these results are doubtful; see the notes after them.", "zero_of_the_shifts": "The blank only adds HfO₂ to HfO₂, which should shift nothing, yet its vacuum step lies 0.26 ± 0.05 V from that of the stack with no layer, for an unknown cause. So the zero of these shifts is unsure by about that much, and those from the blank were mostly more negative than the measured ones. This layer's mean shift is negative from the blank and positive from the stack with no layer, so the calculation doesn't show which way it moves a threshold.", "threshold_shift_of_all_cells_V": {"mean": -0.07, "standard_error": 0.08, "cells": 127, "mean_from_the_stack_with_no_layer": 0.189}, "r2SCAN": {"vacuum_step_hafnia_less_silica_eV": -1.958, "slab_gap_eV": 3.754, "highest_filled_state_shares": {"Si": 0.01, "O": 0.94, "Hf": 0.04, "B": 0.02}, "lowest_empty_state_shares": {"Si": 0.0, "O": 0.41, "Hf": 0.59, "B": 0.0}, "threshold_shift_V": 0.045, "largest_force_left_eV_per_angstrom": 0.229, "dopants": {"B": {"effective_coordination_number": 3.04, "oxygen_bond_angstrom": 1.382, "share_of_its_oxygens_on_Si": 0.17, "share_of_its_oxygens_on_Hf": 0.83}}, "Si_O_Si_bridges": 44, "oxygens_on_one_Si": 8, "O_O_bonds": 0}, "structure_from_the_learned_potentials": {"cell_angstrom": [10.5, 10.5, 29.0], "elements": "Si Si O O O O Si Si O Si Si Si O O Si O O O O O Si Si Si O Si Si O O Si Si O Si O O O O O Si Si O O O O O O O O O O O Si O Si O O O Si O O O Si O O O O O O O O Si Si O O O O O O O O Hf Hf O Hf Hf O O Hf O O Hf Hf O O O Hf O O O O O O O Hf O O Hf Hf Hf Hf O O Hf Hf O O O Hf Hf O O O O O O Hf O O Hf Hf O O O O Hf O O Hf O O O Hf O Hf O O O O O O B B B O O O B B B O B B O O O", "tags": "01010001011101111101010101100000111011110001101110110101101000011001101012222211222222211221121212121111111222211221222111212212121221111122111111111111111111111111", "positions_angstrom": [[0.085, 1.847, 6.474], [1.095, 8.239, 9.525], [5.733, 1.923, 9.136], [1.356, 4.483, 11.385], [9.48, 2.924, 5.842], [9.494, 8.159, 6.413], [8.336, 3.964, 6.469], [9.624, 0.732, 14.149], [6.788, 7.422, 6.184], [2.788, 3.604, 11.362], [6.873, 2.204, 10.297], [3.2, 0.524, 12.266], [6.843, 3.628, 5.895], [3.662, 7.275, 12.155], [4.501, 8.425, 11.351], [3.722, 4.539, 12.324], [5.974, 8.52, 11.984], [7.449, 8.198, 16.065], [8.656, 5.58, 6.365], [7.805, 8.148, 13.691], [0.212, 9.227, 6.765], [10.236, 4.485, 11.141], [4.4, 2.756, 8.741], [9.29, 4.386, 12.462], [8.275, 7.118, 6.845], [8.938, 6.978, 9.835], [9.986, 10.047, 13.102], [4.267, 8.167, 5.402], [3.259, 9.254, 6.152], [3.869, 7.798, 8.521], [1.657, 8.867, 6.041], [5.261, 3.991, 6.156], [7.008, 3.697, 13.298], [8.373, 7.938, 11.014], [2.414, 5.938, 14.162], [4.216, 2.88, 5.53], [3.812, 9.904, 11.224], [7.026, 2.059, 13.193], [7.312, 7.675, 12.219], [3.553, 3.491, 9.919], [1.594, 2.156, 5.924], [10.28, 0.24, 6.278], [2.362, 7.375, 8.948], [4.767, 7.93, 9.832], [0.398, 1.697, 14.395], [8.092, 7.309, 8.466], [8.246, 1.671, 9.618], [2.671, 2.001, 11.748], [7.099, 3.774, 10.746], [3.715, 9.208, 7.723], [7.678, 4.57, 12.074], [1.072, 9.099, 10.896], [5.203, 6.975, 6.081], [7.096, 6.064, 12.204], [8.313, 3.641, 8.05], [2.005, 10.222, 13.015], [0.787, 9.253, 12.515], [0.012, 2.103, 8.075], [0.012, 7.087, 9.63], [4.516, 6.73, 7.521], [3.172, 1.799, 6.201], [5.078, 5.465, 5.456], [3.427, 1.845, 7.812], [9.066, 5.44, 10.356], [10.151, 3.216, 10.197], [3.462, 0.288, 5.645], [4.916, 3.97, 7.768], [4.372, 0.772, 13.319], [6.486, 1.525, 11.747], [9.313, 2.744, 8.943], [3.639, 5.964, 13.164], [0.502, 9.185, 8.383], [2.134, 5.791, 17.576], [4.324, 4.23, 21.785], [1.847, 2.475, 23.543], [4.656, 5.98, 23.597], [9.906, 2.473, 23.597], [1.848, 5.978, 23.544], [7.315, 1.21, 17.3], [9.405, 3.08, 18.29], [3.214, 9.477, 22.07], [7.096, 9.479, 23.541], [5.801, 7.726, 23.171], [0.55, 4.222, 23.172], [4.324, 0.728, 21.786], [1.796, 7.728, 21.584], [0.549, 7.724, 23.171], [8.926, 0.307, 15.581], [8.906, 2.653, 16.312], [0.552, 0.723, 23.173], [8.464, 9.476, 22.07], [0.306, 5.429, 16.038], [4.833, 4.604, 18.084], [9.576, 0.724, 21.785], [2.303, 9.721, 17.269], [7.046, 7.724, 21.584], [3.825, 8.47, 18.121], [1.847, 9.475, 23.543], [5.848, 6.616, 19.154], [7.098, 5.979, 23.544], [8.76, 7.557, 17.879], [6.485, 5.202, 15.675], [6.503, 4.686, 19.521], [4.988, 2.882, 16.521], [2.916, 3.265, 17.652], [7.582, 7.785, 19.41], [2.031, 3.981, 19.335], [3.213, 5.979, 22.07], [5.799, 0.726, 23.172], [4.656, 9.476, 23.597], [7.094, 2.475, 23.542], [0.945, 7.058, 14.955], [4.342, 1.363, 15.153], [9.907, 5.974, 23.595], [1.796, 4.226, 21.587], [1.982, 8.31, 16.031], [8.463, 2.473, 22.071], [8.464, 5.974, 22.07], [4.654, 2.48, 23.598], [6.504, 9.28, 18.464], [1.234, 9.848, 18.964], [1.514, 0.707, 16.254], [9.574, 4.222, 21.786], [8.434, 2.2, 19.884], [3.214, 2.479, 22.07], [7.046, 0.726, 21.586], [0.575, 2.44, 19.518], [5.799, 4.228, 23.173], [6.972, 3.37, 16.082], [7.044, 4.228, 21.587], [8.146, 5.876, 19.992], [1.796, 0.729, 21.585], [9.575, 7.725, 21.783], [5.45, 8.864, 16.791], [4.937, 6.889, 16.359], [7.597, 4.059, 17.983], [6.898, 0.723, 19.246], [8.541, 9.722, 19.946], [4.325, 7.728, 21.783], [9.906, 9.474, 23.596], [10.418, 0.527, 19.673], [4.15, 10.398, 16.47], [3.892, 6.5, 18.281], [3.096, 5.69, 19.951], [9.752, 7.868, 15.716], [5.927, 9.278, 14.826], [4.837, 0.676, 19.171], [3.406, 2.503, 19.98], [9.623, 1.014, 17.856], [4.189, 3.575, 17.413], [8.689, 1.152, 16.683], [7.088, 8.596, 14.752], [4.993, 6.079, 14.088], [8.532, 1.577, 13.323], [2.635, 2.266, 14.89], [0.889, 5.32, 17.202], [1.498, 1.566, 15.19], [4.617, 1.94, 19.589], [5.804, 2.662, 19.655], [5.463, 6.044, 15.352], [8.751, 7.853, 16.55], [0.296, 4.596, 18.279], [6.328, 1.854, 14.671], [0.697, 7.792, 13.13]]}, "structure_after_r2SCAN": {"cell_angstrom": [10.5, 10.5, 29.0], "elements": "Si Si O O O O Si Si O Si Si Si O O Si O O O O O Si Si Si O Si Si O O Si Si O Si O O O O O Si Si O O O O O O O O O O O Si O Si O O O Si O O O Si O O O O O O O O Si Si O O O O O O O O Hf Hf O Hf Hf O O Hf O O Hf Hf O O O Hf O O O O O O O Hf O O Hf Hf Hf Hf O O Hf Hf O O O Hf Hf O O O O O O Hf O O Hf Hf O O O O Hf O O Hf O O O Hf O Hf O O O O O O B B B O O O B B B O B B O O O", "tags": "01010001011101111101010101100000111011110001101110110101101000011001101012222211222222211221121212121111111222211221222111212212121221111122111111111111111111111111", "positions_angstrom": [[0.085, 1.847, 6.474], [1.061, 8.181, 9.488], [5.733, 1.923, 9.136], [1.379, 4.362, 11.457], [9.48, 2.924, 5.842], [9.494, 8.159, 6.413], [8.336, 3.964, 6.469], [9.636, 0.462, 14.194], [6.788, 7.422, 6.184], [2.794, 3.454, 11.391], [6.903, 2.17, 10.273], [3.172, 0.332, 12.236], [6.843, 3.628, 5.895], [3.731, 7.092, 12.17], [4.488, 8.277, 11.33], [3.777, 4.354, 12.33], [5.952, 8.436, 11.968], [7.26, 7.784, 15.994], [8.656, 5.58, 6.365], [7.723, 8.207, 13.679], [0.212, 9.227, 6.765], [10.262, 4.432, 11.179], [4.4, 2.756, 8.741], [9.324, 4.33, 12.503], [8.275, 7.118, 6.845], [8.938, 6.935, 9.821], [9.97, 9.843, 13.074], [4.267, 8.167, 5.402], [3.259, 9.254, 6.152], [3.869, 7.798, 8.521], [1.657, 8.867, 6.041], [5.261, 3.991, 6.156], [7.054, 3.566, 13.244], [8.385, 7.891, 11.02], [2.482, 5.737, 14.153], [4.216, 2.88, 5.53], [3.708, 9.705, 11.149], [7.146, 1.948, 13.163], [7.312, 7.628, 12.216], [3.523, 3.403, 9.935], [1.594, 2.156, 5.924], [10.28, 0.24, 6.278], [2.362, 7.375, 8.948], [4.793, 7.81, 9.818], [0.463, 1.284, 14.614], [8.092, 7.309, 8.466], [8.266, 1.641, 9.58], [2.678, 1.844, 11.776], [7.138, 3.742, 10.723], [3.715, 9.208, 7.723], [7.708, 4.509, 12.077], [0.991, 8.934, 10.911], [5.203, 6.975, 6.081], [7.138, 6.01, 12.259], [8.313, 3.641, 8.05], [2.009, 10.001, 13.013], [0.776, 9.04, 12.53], [0.012, 2.103, 8.075], [-0.006, 7.007, 9.487], [4.516, 6.73, 7.521], [3.172, 1.799, 6.201], [5.078, 5.465, 5.456], [3.427, 1.845, 7.812], [9.097, 5.427, 10.432], [10.157, 3.198, 10.198], [3.462, 0.288, 5.645], [4.916, 3.97, 7.768], [4.449, 0.475, 13.185], [6.62, 1.424, 11.713], [9.313, 2.744, 8.943], [3.715, 5.772, 13.161], [0.502, 9.185, 8.383], [2.163, 5.12, 17.595], [4.27, 3.548, 21.821], [1.793, 1.793, 23.578], [4.602, 5.298, 23.632], [9.852, 1.791, 23.633], [1.793, 5.295, 23.579], [7.214, 0.562, 17.314], [9.363, 2.469, 18.34], [3.159, 8.795, 22.106], [7.042, 8.796, 23.577], [5.747, 7.044, 23.207], [0.496, 3.54, 23.208], [4.27, 0.046, 21.822], [1.742, 7.046, 21.62], [0.495, 7.042, 23.207], [8.851, -0.153, 15.526], [8.794, 2.097, 16.399], [0.498, 0.041, 23.208], [8.41, 8.794, 22.105], [0.434, 4.822, 15.932], [4.828, 3.95, 18.061], [9.522, 0.042, 21.82], [2.188, 9.128, 17.373], [6.992, 7.041, 21.62], [3.729, 7.837, 18.193], [1.793, 8.793, 23.578], [5.786, 5.962, 19.242], [7.044, 5.297, 23.58], [8.481, 6.825, 17.731], [6.36, 4.66, 15.715], [6.418, 4.037, 19.601], [4.981, 2.144, 16.599], [2.896, 2.607, 17.689], [7.548, 7.106, 19.413], [1.986, 3.331, 19.333], [3.158, 5.297, 22.106], [5.745, 0.044, 23.208], [4.601, 8.794, 23.632], [7.04, 1.793, 23.577], [0.818, 6.569, 14.881], [4.587, 0.609, 15.094], [9.853, 5.292, 23.63], [1.742, 3.544, 21.622], [1.617, 7.742, 16.198], [8.409, 1.791, 22.106], [8.409, 5.292, 22.105], [4.599, 1.798, 23.634], [6.41, 8.627, 18.579], [1.144, 9.227, 19.085], [1.385, 0.165, 16.482], [9.52, 3.54, 21.822], [8.393, 1.518, 19.934], [3.159, 1.796, 22.105], [6.992, 0.044, 21.621], [0.507, 1.828, 19.569], [5.744, 3.546, 23.209], [6.869, 2.864, 16.225], [6.99, 3.546, 21.622], [8.102, 5.211, 20.029], [1.742, 0.046, 21.621], [9.52, 7.043, 21.818], [5.338, 8.357, 16.915], [4.904, 6.393, 16.421], [7.557, 3.452, 18.106], [6.847, 0.081, 19.283], [8.502, 9.032, 19.97], [4.271, 7.046, 21.819], [9.852, 8.792, 23.632], [10.314, -0.084, 19.714], [3.969, 9.749, 16.49], [3.862, 5.866, 18.319], [3.079, 5.004, 19.985], [9.436, 7.016, 15.518], [5.906, 9.264, 15.013], [4.78, 0.034, 19.156], [3.346, 1.83, 20.014], [9.516, 0.406, 17.887], [4.169, 2.889, 17.433], [8.589, 0.594, 16.697], [7.022, 8.498, 14.789], [5.066, 5.845, 14.103], [8.653, 1.477, 13.408], [2.798, 1.412, 15.063], [0.946, 4.664, 17.12], [1.558, 0.962, 15.386], [4.556, 1.285, 19.611], [5.745, 2.004, 19.715], [5.444, 5.607, 15.378], [8.49, 7.16, 16.405], [0.301, 3.913, 18.162], [6.387, 1.612, 14.589], [0.691, 7.576, 13.153]]}, "notes_on_the_results": {"known_limit": "The melt's height was fixed by an assumed volume for each oxide, mostly near its crystal's, so the added thickness largely repeats that input, and says little about which volumes suit a glass. Also, the blank's own HfO₂ opens about two Si–O–Si bridges a cell, and leaves about four more oxygens on one Si, so a gain in bridges against the blank needn't mean that a layer makes any. "}, "run_times": ["melt and quench of 2 cells with the learned potential PET-MAD, 64 runs (164 atoms): 2,351 to 4,803 s each on 4 vCPUs (AMD EPYC, Intel Xeon).", "r²SCAN relaxation, 128 runs (164 atoms): 96 to 655 s each on 16 vCPUs (AMD EPYC, Intel Xeon).", "HSE06 single point, 4 runs (164 atoms): 414 to 902 s each on 16 vCPUs (AMD EPYC, Intel Xeon)."]}